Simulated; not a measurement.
{"formula": "ErMn2Si2", "space_group": "I4/mmm", "property": "altermagnetism and spin splitting", "method": {"name": "r²SCAN", "program": "our DFT code", "known_error": "Its classing of a given order agreed with a second analysis for all 137 antiferromagnets in our tests, so it is as sure as the calculated order and structure."}, "notes": ["The class leaves out the moments of the 4f electrons that are held in the core, and so holds only while those have no order of their own.", "The remaining notes are on the crystal's structure and ground state.", "Er is calculated as trivalent, with its 4f electrons held in the core, so their moment and levels are left out. Its PAW file is pslibrary's, regenerated with an added f projector that was set by agreement with VASP.", "r²SCAN can give a metal moments that are too large, or that the real one lacks, and can choose the wrong order."], "values": {"is_altermagnet_without_4f_moments": false, "largest_spin_moment_within_a_sphere_without_4f_moments_μB": 2.35}, "structure": {"cell": {"a": 3.855, "c": 10.426}, "sites": [["Er", "2a", 0, 0, 0], ["Mn", "4d", 0, 0.5, 0.25], ["Si", "4e", 0, 0, 0.3832]], "relaxed_in": "r²SCAN", "starting_structure": "a calculated one from the Materials Project"}, "ground_state": {"method": "r²SCAN", "program": "our DFT code", "energy_above_hull_meV_per_atom": 0, "magnetic_order_without_4f_moments": "antiferromagnetic"}, "notes_on_the_results": {"notes": ["In the calculated order, spins are parallel out to 3.85 Å, and opposed in all of the Mn–Mn pairs at 5.21 Å and in none at 5.45 Å. The real crystal's pattern can be another.", "It isn't an altermagnet, since a translation takes one spin's atoms to the other's, which makes the two spins' bands the same at every k-point. None of the orders that were searched is one."]}}